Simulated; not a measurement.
{"formula": "Hf2MoSb", "space_group": "P4/mmm", "property": "Bader charges", "method": {"name": "r²SCAN, with Bader's analysis of the density", "program": "our DFT code", "known_error": "In our tests on over 100 crystals, our DFT code's and VASP's mean charges of an element differed by 0.01 e in the median, and by about 0.3 e at most, in perchlorates, where our DFT code's match a calculation with all the electrons."}, "notes": ["A Bader charge is not an oxidation state: in a salt it's usually smaller, and in an alloy it also counts how the atoms share the space.", "Our own script averages the atoms' charges, and gives any maximum of the density on a bond between two like atoms of a non-metal or metalloid to those atoms.", "Electrons between the atoms, as in an electride, count as an atom's unless the density has a maximum there.", "The values leave out spin–orbit coupling."], "caution": "The crystal's structure or ground state is in some doubt; see the notes after the results.", "structure": {"cell": {"a": 3.598, "c": 6.122}, "sites": [["Hf", "2g", 0, 0, 0.2399], ["Mo", "1c", 0.5, 0.5, 0], ["Sb", "1d", 0.5, 0.5, 0.5]], "relaxed_in": "r²SCAN", "starting_structure": "a calculated one from the Alexandria database"}, "values": {"mean_charges_e": {"Hf": 1.09, "Mo": -0.94, "Sb": -1.24}, "mean_basin_volumes_Å3": {"Hf": 15.7, "Mo": 22.2, "Sb": 25.7}}, "ground_state": {"method": "r²SCAN", "program": "our DFT code", "energy_above_hull_meV_per_atom": 80, "magnetic_order": "ferromagnetic", "kind_of_order_is_decided_in_this_method": false}, "notes_on_the_results": {"notes": ["The remaining notes are on the crystal's structure and ground state.", "The magnetic order is undecided, since the lowest states are too close to rank with confidence. DFT often gives a metal weak moments that the real one lacks, so this one's may not be real."]}, "run_times": {"this_property": ["Our DFT code, r²SCAN single point with Bader charges (4 atoms, 2,700 k-points, spin-polarised): 2.3 min on 4 vCPUs (Intel Xeon)."]}}